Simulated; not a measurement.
{"material": "Sn(100) on Ta-ended TaN(10−11) (tungsten carbide structure)", "family": "metal films on conducting carbides and nitrides", "design": {"metal": "Sn(100)", "substrate": "theta-TaN(10-11):Ta"}, "interface": "Sn(100) on Ta-ended TaN(10−11) (tungsten carbide structure)", "metal_structure": "β-tin", "model": "A clean film on a clean face, at 0 K. It is strained to a common cell with at least six of its atoms to a layer, and never to a smaller one or a multiple of that, even where the two lattices match, so it usually meets the face at many different sites. The work of adhesion is the work to part them, or twice the metal's surface energy if that is less. The contact angle follows from it by the Young–Dupré equation.", "method": "r²SCAN+rVV10 with PAW at 450 eV, in the DFT code. The learned potential PET-MAD searched for the face's reconstruction and the film's placing, and DFT relaxed the lowest that it found, with the ceramic's lower half held and the film's outer layers rigid. There is no dipole correction. Each material's crystal and surface energy, and an insulator's band edges, were calculated once beforehand, and aren't among this design's timed runs.", "check_against_measurements": {"summary": "The work of adhesion was compared with published wetting, mostly read at second hand (Samsonov 1980, Xiao 1996, Nicholas 1998, Frage 2002, and others). Nearly all is of liquid drops, whose works were divided by 0.78, the median ratio of the liquids' measured tensions to the calculated surface energies. Only six pairs on these crystals were scored, too few for a verdict. Changes between Ag, Cu, Co and Ni on TiN were 0.89 J/m² off, against 1.68 for predicting none. The one change of substrate was 2.7 J/m² off, against a single doubtful angle for Co on ZrN, so the least change is supported only for a change of metal. On TiN and TiC, Ag, Cu, Co and Sn came out 0.5 to 1.2 J/m² too high. Pairs that reacted in the laboratory or were disputed were left out, though some are allowed here, such as Co on TiC. The angle was not scored, and the height is unchecked. Those six are all on the rock salt structure. Two that were found later, Cu on Mo₂C and Ag on Ti₂SnC, were missed by 0.1 and 0.2 J/m². The second was calculated to wet fully, so its value is just twice silver's surface energy. The other structures are unchecked, as are films of Sb, Bi and compounds.", "properties": {"work of adhesion": {"bar": "missed, with an error in a change of 1.30 J/m² where at most 0.45 was allowed, on 4 independent changes where 8 were needed", "least_change_taken_as_resolved": "1.5 J/m²"}}}, "warnings": ["This face's ending names its highest atoms, or an ionic crystal's highest cation, which needn't make up its whole outer plane."], "work_of_adhesion_J_per_m2": 1.19, "work_to_part_J_per_m2": 2.93, "work_to_part_before_sides_relax_J_per_m2": 3.09, "work_to_part_by_PET_MAD_J_per_m2": 2.42, "given_back_as_sides_relax_J_per_m2": {"film": 0.09, "ceramic": 0.07}, "contact_angle_degrees": 0, "metal_surface_energy_J_per_m2": 0.59, "ceramic_surface_energy_mean_of_both_faces_J_per_m2": 3.71, "first_layer_above_highest_ceramic_atom_angstrom": 2.41, "first_layer_to_nearest_ceramic_atom": {"Sn–N": {"least_angstrom": 2.98, "mean_angstrom": 3.24, "film_atoms": 10, "film_atoms_near_the_least": 7, "near_means_within_angstrom": 0.35}, "Sn–Ta": {"least_angstrom": 2.85, "mean_angstrom": 2.94, "film_atoms": 10, "film_atoms_near_the_least": 10, "near_means_within_angstrom": 0.35}}, "in_the_top_angstrom_of_a_cell_of_the_bare_face": "1 Ta and 1 N", "area_angstrom2": 90.0, "film_principal_strains": [-0.0043, -0.0238], "angle_as_laid_between_film_shortest_in_plane_bond_and_face_shortest_repeat_degrees": 26.4, "k_mesh": [4, 2, 1], "crystals": ["TaN is indexed in P-6m2, with a = 2.930 Å, c = 2.880 Å, as DFT relaxed it. It started from the Crystallography Open Database's entry 1538016, which PET-MAD relaxed first."], "structure_relaxed_by_PET_MAD": {"cell_angstrom": [[-5.153, -2.737, 0.0], [7.102, -13.686, 0.0], [0.0, 0.0, 30.273]], "elements": ["N", "N", "N", "N", "N", "N", "N", "N", "Ta", "Ta", "Ta", "Ta", "Ta", "Ta", "Ta", "Ta", "N", "N", "N", "N", "N", "N", "N", "N", "Ta", "Ta", "Ta", "Ta", "Ta", "Ta", "Ta", "Ta", "N", "N", "N", "N", "N", "N", "N", "N", "Ta", "Ta", "Ta", "Ta", "Ta", "Ta", "Ta", "Ta", "N", "N", "N", "N", "N", "N", "N", "N", "Ta", "Ta", "Ta", "Ta", "Ta", "Ta", "Ta", "Ta", "N", "N", "N", "N", "N", "N", "N", "N", "Ta", "Ta", "Ta", "Ta", "Ta", "Ta", "Ta", "Ta", "Sn", "Sn", "Sn", "Sn", "Sn", "Sn", "Sn", "Sn", "Sn", "Sn", "Sn", "Sn", "Sn", "Sn", "Sn", "Sn", "Sn", "Sn", "Sn", "Sn", "Sn", "Sn", "Sn", "Sn", "Sn", "Sn", "Sn", "Sn", "Sn", "Sn", "Sn", "Sn", "Sn", "Sn", "Sn", "Sn", "Sn", "Sn", "Sn", "Sn"], "positions_angstrom": [[0.889, -11.319, 5.5], [1.934, -8.582, 5.5], [2.979, -5.844, 5.5], [-1.13, -5.844, 5.5], [-0.085, -3.107, 5.5], [-4.193, -3.107, 5.5], [3.953, -14.056, 5.5], [4.998, -11.319, 5.5], [3.126, -12.172, 5.764], [4.171, -9.435, 5.764], [0.062, -9.435, 5.764], [1.107, -6.698, 5.764], [-3.001, -6.698, 5.764], [-1.956, -3.96, 5.764], [-0.912, -1.223, 5.764], [2.081, -14.909, 5.764], [2.05, -13.329, 7.324], [3.095, -10.591, 7.324], [-1.013, -10.591, 7.324], [0.032, -7.854, 7.324], [1.076, -5.117, 7.324], [-3.032, -5.117, 7.324], [-1.988, -2.38, 7.324], [6.159, -13.329, 7.324], [1.035, -11.372, 7.636], [2.079, -8.635, 7.636], [-2.029, -8.635, 7.636], [-0.984, -5.898, 7.636], [0.06, -3.16, 7.636], [-4.048, -3.16, 7.636], [4.098, -14.109, 7.636], [5.143, -11.372, 7.636], [0.035, -12.557, 9.235], [1.08, -9.82, 9.235], [2.125, -7.083, 9.235], [-1.984, -7.083, 9.235], [-0.939, -4.346, 9.235], [0.106, -1.608, 9.235], [3.099, -15.294, 9.235], [4.144, -12.557, 9.235], [2.096, -13.346, 9.55], [3.141, -10.606, 9.549], [-0.967, -10.605, 9.551], [0.078, -7.87, 9.552], [1.122, -5.134, 9.55], [-2.987, -5.132, 9.548], [-1.942, -2.393, 9.55], [6.205, -13.344, 9.552], [2.141, -11.796, 11.142], [3.189, -9.056, 11.148], [-0.923, -9.058, 11.15], [0.119, -6.319, 11.143], [1.166, -3.585, 11.141], [-2.939, -3.581, 11.144], [5.204, -14.532, 11.151], [1.093, -14.531, 11.143], [0.08, -12.572, 11.468], [1.133, -9.84, 11.479], [2.167, -7.105, 11.484], [-1.947, -7.1, 11.474], [-0.894, -4.361, 11.466], [0.158, -1.629, 11.476], [3.142, -15.316, 11.483], [4.182, -12.576, 11.474], [0.163, -11.03, 12.951], [1.205, -8.3, 12.956], [2.228, -5.57, 12.96], [-1.883, -5.554, 12.936], [-0.813, -2.82, 12.948], [-4.92, -2.826, 12.956], [3.205, -13.782, 12.958], [4.248, -11.032, 12.94], [2.169, -11.827, 13.399], [3.257, -9.07, 13.402], [-0.862, -9.03, 13.382], [0.127, -6.328, 13.402], [1.192, -3.611, 13.402], [-2.872, -3.598, 13.39], [5.27, -14.511, 13.386], [1.102, -14.538, 13.402], [1.861, -15.707, 15.947], [3.019, -18.419, 15.831], [4.951, -20.978, 15.614], [5.85, -23.94, 15.913], [7.486, -26.496, 15.69], [4.869, -15.779, 15.913], [6.571, -18.307, 15.704], [8.0, -21.246, 15.928], [9.194, -23.943, 15.844], [11.06, -26.509, 15.638], [3.806, -13.166, 18.728], [5.195, -15.948, 18.87], [6.769, -18.592, 18.699], [7.97, -21.447, 18.893], [9.571, -24.118, 18.792], [1.689, -15.479, 18.877], [3.15, -18.268, 18.814], [4.676, -20.926, 18.681], [5.884, -23.743, 18.872], [7.496, -26.408, 18.722], [2.008, -16.051, 21.84], [3.428, -18.788, 21.84], [4.849, -21.525, 21.84], [6.269, -24.262, 21.84], [7.689, -27.0, 21.84], [4.94, -15.366, 21.84], [6.36, -18.104, 21.84], [7.78, -20.841, 21.84], [9.2, -23.578, 21.84], [10.621, -26.316, 21.84], [3.874, -13.314, 24.773], [5.295, -16.051, 24.773], [6.715, -18.788, 24.773], [8.135, -21.525, 24.773], [9.556, -24.262, 24.773], [1.653, -15.366, 24.773], [3.073, -18.104, 24.773], [4.494, -20.841, 24.773], [5.914, -23.578, 24.773], [7.334, -26.316, 24.773]]}, "structure_relaxed_by_DFT": {"cell_angstrom": [[-5.153, -2.737, 0.0], [7.102, -13.686, 0.0], [0.0, 0.0, 30.273]], "elements": ["N", "N", "N", "N", "N", "N", "N", "N", "Ta", "Ta", "Ta", "Ta", "Ta", "Ta", "Ta", "Ta", "N", "N", "N", "N", "N", "N", "N", "N", "Ta", "Ta", "Ta", "Ta", "Ta", "Ta", "Ta", "Ta", "N", "N", "N", "N", "N", "N", "N", "N", "Ta", "Ta", "Ta", "Ta", "Ta", "Ta", "Ta", "Ta", "N", "N", "N", "N", "N", "N", "N", "N", "Ta", "Ta", "Ta", "Ta", "Ta", "Ta", "Ta", "Ta", "N", "N", "N", "N", "N", "N", "N", "N", "Ta", "Ta", "Ta", "Ta", "Ta", "Ta", "Ta", "Ta", "Sn", "Sn", "Sn", "Sn", "Sn", "Sn", "Sn", "Sn", "Sn", "Sn", "Sn", "Sn", "Sn", "Sn", "Sn", "Sn", "Sn", "Sn", "Sn", "Sn", "Sn", "Sn", "Sn", "Sn", "Sn", "Sn", "Sn", "Sn", "Sn", "Sn", "Sn", "Sn", "Sn", "Sn", "Sn", "Sn", "Sn", "Sn", "Sn", "Sn"], "positions_angstrom": [[0.889, -11.319, 5.5], [1.934, -8.582, 5.5], [2.979, -5.844, 5.5], [-1.13, -5.844, 5.5], [-0.085, -3.107, 5.5], [-4.193, -3.107, 5.5], [3.953, -14.056, 5.5], [4.998, -11.319, 5.5], [3.126, -12.172, 5.764], [4.171, -9.435, 5.764], [0.062, -9.435, 5.764], [1.107, -6.698, 5.764], [-3.001, -6.698, 5.764], [-1.956, -3.96, 5.764], [-0.912, -1.223, 5.764], [2.081, -14.909, 5.764], [2.05, -13.329, 7.324], [3.095, -10.591, 7.324], [-1.013, -10.591, 7.324], [0.032, -7.854, 7.324], [1.076, -5.117, 7.324], [-3.032, -5.117, 7.324], [-1.988, -2.38, 7.324], [6.159, -13.329, 7.324], [1.035, -11.372, 7.636], [2.079, -8.635, 7.636], [-2.029, -8.635, 7.636], [-0.984, -5.898, 7.636], [0.06, -3.16, 7.636], [-4.048, -3.16, 7.636], [4.098, -14.109, 7.636], [5.143, -11.372, 7.636], [0.035, -12.557, 9.235], [1.08, -9.82, 9.235], [2.125, -7.083, 9.235], [-1.984, -7.083, 9.235], [-0.939, -4.346, 9.235], [0.106, -1.608, 9.235], [3.099, -15.294, 9.235], [4.144, -12.557, 9.235], [2.091, -13.345, 9.547], [3.137, -10.607, 9.547], [-0.972, -10.605, 9.549], [0.074, -7.867, 9.549], [1.118, -5.133, 9.547], [-2.991, -5.133, 9.545], [-1.947, -2.393, 9.548], [6.2, -13.341, 9.549], [2.136, -11.795, 11.139], [3.187, -9.052, 11.149], [-0.924, -9.056, 11.146], [0.117, -6.319, 11.14], [1.16, -3.583, 11.138], [-2.942, -3.578, 11.145], [5.202, -14.531, 11.145], [1.09, -14.531, 11.14], [0.081, -12.571, 11.46], [1.128, -9.84, 11.461], [2.164, -7.101, 11.472], [-1.946, -7.095, 11.462], [-0.893, -4.358, 11.456], [0.152, -1.629, 11.458], [3.135, -15.312, 11.471], [4.182, -12.572, 11.462], [0.159, -11.03, 12.948], [1.203, -8.302, 12.95], [2.224, -5.566, 12.944], [-1.898, -5.546, 12.926], [-0.818, -2.82, 12.944], [-4.927, -2.829, 12.952], [3.198, -13.78, 12.942], [4.232, -11.026, 12.931], [2.173, -11.824, 13.385], [3.248, -9.076, 13.38], [-0.867, -9.029, 13.361], [0.126, -6.33, 13.39], [1.196, -3.606, 13.387], [-2.887, -3.605, 13.365], [5.261, -14.518, 13.36], [1.098, -14.541, 13.398], [1.96, -15.598, 15.972], [2.987, -18.397, 15.809], [4.972, -20.977, 15.627], [5.896, -23.935, 15.91], [7.501, -26.485, 15.686], [4.943, -15.801, 15.902], [6.618, -18.326, 15.711], [8.048, -21.194, 15.944], [9.208, -23.941, 15.834], [11.139, -26.518, 15.64], [3.877, -13.208, 18.64], [5.199, -16.003, 18.753], [6.804, -18.653, 18.634], [8.003, -21.503, 18.814], [9.592, -24.177, 18.689], [1.702, -15.412, 18.815], [3.092, -18.23, 18.692], [4.656, -20.891, 18.627], [5.864, -23.699, 18.764], [7.462, -26.377, 18.646], [2.014, -16.04, 21.698], [3.435, -18.778, 21.698], [4.855, -21.515, 21.698], [6.275, -24.252, 21.698], [7.696, -26.989, 21.698], [4.946, -15.356, 21.698], [6.366, -18.093, 21.698], [7.787, -20.831, 21.698], [9.207, -23.568, 21.698], [10.627, -26.305, 21.698], [3.881, -13.303, 24.632], [5.301, -16.04, 24.632], [6.721, -18.778, 24.632], [8.142, -21.515, 24.632], [9.562, -24.252, 24.632], [1.659, -15.356, 24.632], [3.08, -18.093, 24.632], [4.5, -20.831, 24.632], [5.92, -23.568, 24.632], [7.34, -26.305, 24.632]]}, "work_of_adhesion_is_capped": "The calculated work to part is larger than the metal's own work of cohesion, so the work of adhesion is the latter. The work to part is the interface's, and a margin of under about 0.1 J/m² doesn't settle which would break first.", "run_times": ["search of a film's placings with PET-MAD (120 atoms): 90 s on 16 vCPUs (AMD EPYC).", "r²SCAN+rVV10 relaxation of a slab, 5 runs (40 to 120 atoms): 152 to 291 s each on 16 vCPUs (AMD EPYC, Intel Xeon)."]}